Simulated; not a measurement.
{"formula": "Rb3Ag2F6", "space_group": "I4/mmm", "property": "Bader charges", "method": {"name": "r²SCAN, with Bader's analysis of the density", "program": "our DFT code", "known_error": "In our tests on over 100 crystals, our DFT code's and VASP's mean charges of an element differed by 0.01 e in the median, and by about 0.3 e at most, in perchlorates, where our DFT code's match a calculation with all the electrons."}, "notes": ["Sites are numbered by element in the order of the structure's list, and are given only where an element's atoms differ by 0.05 e or more.", "A Bader charge is not an oxidation state: in a salt it's usually smaller, and in an alloy it also counts how the atoms share the space.", "Our own script averages the atoms' charges, and gives any maximum of the density on a bond between two like atoms of a non-metal or metalloid to those atoms.", "Electrons between the atoms, as in an electride, count as an atom's unless the density has a maximum there."], "caution": "The crystal's structure or ground state is in some doubt; see the notes after the results.", "structure": {"cell": {"a": 4.345, "c": 22.293}, "sites": [["Rb", "2a", 0, 0, 0], ["Rb", "4e", 0, 0, 0.1838], ["Ag", "4e", 0, 0, 0.4091], ["F", "4e", 0, 0, 0.3046], ["F", "8g", 0, 0.5, 0.0821]], "relaxed_in": "r²SCAN", "starting_structure": "a calculated one from the Alexandria database"}, "values": {"mean_charges_e": {"Rb": 0.9, "Ag": 0.97, "F": -0.77}, "charges_of_unlike_sites_e": {"F1": -0.85, "F2": -0.73}, "mean_basin_volumes_Å3": {"Rb": 25.8, "Ag": 18.2, "F": 15.8}}, "ground_state": {"method": "r²SCAN", "program": "our DFT code", "energy_above_hull_meV_per_atom": 13, "magnetic_order": "none"}, "notes_on_the_results": {"notes": ["The remaining notes are on the crystal's structure and ground state.", "By the formula's charges, there are holes on its Ag or its anions, which r²SCAN may spread too far. So the real crystal may have moments or a gap, as most other salts with such holes do in our calculations."]}, "run_times": {"this_property": ["Our DFT code, r²SCAN single point with Bader charges (11 atoms, 512 k-points): 33 s on 4 vCPUs (Intel Xeon)."]}}